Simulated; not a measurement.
{"material": "amorphous Zr₅₁Mo₄₉", "nominal_atomic_percent": {"Mo": 49.0, "Zr": 51.0}, "how_its_cells_were_made": "The learned potential PET-MAD-S 1.6 cooled 6 melts of about 100 atoms (starting temperature 1800 to 2100 K) at 14 to 17 K/ps, with its pressure corrected to DFT's, to 45% of their starting temperature, and then to 300 K in a few ps. VASP, in r²SCAN at one k-point, without spin, then relaxed each glass's atoms and volume at 0 K. So fast a quench leaves more disorder than a real glass has, and the composition may really crystallise or unmix.", "cell": "Number 1 of 6. One cell's values scatter about the glass's.", "atoms_in_the_cell": {"Mo": 49, "Zr": 51}, "structure": {"method": "A learned potential's quench, relaxed in r²SCAN by VASP.", "cubic_cell_side_angstrom": 12.51, "positions_angstrom": {"Mo": [[2.71, 4.0, 6.25], [9.73, 6.42, 12.02], [4.19, 5.87, 0.68], [10.47, 7.37, 6.26], [3.04, 8.7, 4.27], [2.33, 9.2, 6.68], [5.82, 12.39, 7.77], [0.89, 12.02, 1.1], [1.42, 9.44, 2.0], [1.29, 5.09, 8.53], [10.22, 9.74, 6.94], [1.73, 5.01, 1.3], [6.37, 3.7, 3.61], [5.29, 0.28, 0.93], [7.23, 8.58, 10.35], [11.08, 6.57, 3.7], [4.31, 1.94, 7.04], [7.63, 8.32, 6.81], [0.7, 11.06, 7.11], [1.29, 6.86, 2.85], [3.92, 8.14, 1.56], [10.68, 4.7, 5.2], [0.74, 12.27, 10.32], [1.47, 11.16, 3.98], [7.13, 4.4, 0.53], [6.57, 3.56, 8.24], [11.29, 0.1, 11.81], [11.58, 11.65, 5.3], [0.08, 3.5, 6.89], [11.24, 5.44, 8.15], [11.23, 1.91, 5.43], [5.61, 0.69, 3.32], [3.93, 4.51, 8.48], [10.26, 0.59, 1.41], [0.05, 10.07, 12.2], [8.65, 8.2, 2.13], [1.63, 9.64, 9.83], [12.31, 0.87, 3.29], [8.5, 3.46, 4.96], [12.07, 0.76, 7.84], [10.18, 0.59, 9.63], [10.63, 2.87, 2.89], [5.17, 8.21, 5.72], [3.46, 6.8, 6.84], [4.1, 2.49, 4.57], [4.61, 2.1, 9.57], [11.76, 4.83, 1.65], [6.13, 5.89, 2.36], [11.96, 8.1, 10.83]], "Zr": [[5.41, 5.04, 10.75], [7.74, 11.16, 2.32], [5.64, 4.81, 5.98], [5.35, 11.89, 10.47], [4.12, 10.8, 2.4], [2.84, 1.1, 11.73], [1.61, 1.11, 5.72], [8.22, 12.44, 11.92], [9.63, 7.7, 9.25], [7.6, 1.46, 9.37], [9.76, 2.9, 7.62], [7.12, 7.12, 0.08], [1.73, 7.54, 12.38], [4.87, 9.62, 8.1], [8.06, 6.52, 4.53], [8.57, 4.72, 10.2], [2.73, 7.09, 9.49], [1.0, 3.68, 3.85], [4.3, 3.24, 1.68], [2.52, 4.21, 11.22], [9.37, 9.39, 4.43], [6.17, 8.61, 3.25], [0.33, 2.42, 0.7], [9.78, 2.89, 12.32], [12.0, 5.35, 11.23], [6.08, 2.33, 11.81], [2.0, 2.24, 8.71], [5.96, 6.78, 8.43], [9.05, 5.17, 2.13], [11.2, 10.56, 9.45], [7.69, 2.02, 1.98], [6.95, 10.75, 5.62], [2.62, 0.94, 2.67], [6.84, 1.48, 5.8], [12.49, 8.96, 4.77], [7.89, 10.64, 8.88], [9.45, 9.55, 12.16], [9.31, 0.42, 4.06], [0.9, 6.22, 5.68], [11.39, 7.77, 1.3], [2.96, 10.54, 12.02], [8.53, 5.5, 7.27], [6.28, 10.03, 0.19], [0.13, 8.08, 8.03], [3.68, 5.79, 3.87], [12.0, 2.75, 9.99], [4.66, 8.24, 11.09], [11.17, 10.69, 2.38], [4.03, 11.62, 5.49], [2.9, 11.94, 8.59], [9.31, 12.4, 7.09]]}}, "density": {"method": "The volume that VASP's r²SCAN gave after the learned potential's quench.", "known_error": "Against 31 measured amorphous metals it was 3% high on average, and its root-mean-square error in a change was 9%.", "g_per_cm3": 7.93}, "resistivity": {"method": "Calculated by the Kubo–Greenwood formula, in r²SCAN without spin, by our plane-wave PAW DFT code, at 500 eV on a shifted 3×3×3 mesh. The formula's delta function is broadened to a half-width of 0.1 eV at 1/e of its height. The conductivity is averaged over the axes. The structure is VASP's relaxed one, with no thermal motion, so the temperature enters only by the Fermi function. Spin–orbit coupling, localisation beyond the cell, and a real sample's impurities, voids and surfaces are left out.", "known_error": "It narrowly missed our bar on 93 measured amorphous metals with under 40% of Mn, Fe and Co. It was about 10% low on average, and the root-mean-square error of the logarithm was 26% (32% among films), against 53% for one constant. By a split made afterwards, the 71 that are based on transition metals give 21% against 28%, with 83% of clearly different pairs in the right order, where our bar is 85%. All ten that measure over 300 µΩ cm came out at 0.4 to 0.7 of that. Only one of the 93 held nitrogen, and none was a boride or phosphide of an early transition metal.", "at_300_k_microohm_cm": 129.0, "at_other_broadenings_microohm_cm": {"0.05 eV": 124.0, "0.2 eV": 130.0, "0.4 eV": 125.0}, "notes_on_the_results": {"cautions": ["Among the checked alloys that were calculated at 100 to 200 µΩ cm, one constant did as well as this method (22%), so a small difference from another such alloy may not be real."]}}, "density_of_states": {"method": "Our sums over the same levels, in r²SCAN without spin, by our plane-wave PAW DFT code, each broadened by exp(−x²/s²) with s = 0.15 eV, and counting both spins.", "known_error": "It wasn't checked against measurements. A measured Sommerfeld coefficient is larger than the bare one, by the electrons' coupling to vibrations and spins.", "at_the_fermi_level_per_ev_and_atom": 0.94}, "run_times": ["r²SCAN ground state and Kubo–Greenwood sums in our DFT code (100 atoms): 391 s on 16 vCPUs (AMD EPYC)."]}